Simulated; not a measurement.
{"step": "RuCp2* → Ru(Cp)* + (Cp)*", "covered_by": "CO*, 6 in the cell, or 3.8 a nm²", "abbreviations": {"Cp": "cyclopentadienyl, C5H5"}, "face": "Ru(0001)", "about": "Part of a network of reactions for the thermal atomic layer deposition of Ru on itself. The slab was cut from the crystal at rev-vdW-DF2's lattice (a = 2.711, c = 4.276 Å), and is 6.4 Å thick, with its lowest 50% of atoms held. In rev-vdW-DF2's tests of this slab with Cl, CO and an adatom, a finer k-mesh than the energies' moved an energy of adsorption by up to 0.01 eV (0.5%), a wider cell (where the site was the same) by 0.01 eV (0.6%), and more held layers by 0.07 eV (3.3%), where the percentages are of those energies' mean size.", "method": "Plane-wave PAW DFT in our DFT code. rev-vdW-DF2 made the structures and vibrations, from starts that learned potentials proposed, and r²SCAN+rVV10, optB88-vdW and RPBE are single points on those structures. optB88-vdW is close kin to rev-vdW-DF2, so their agreement shows little. RPBE has no dispersion, so it binds large fragments too weakly, to the slab and to each other. A star marks what is adsorbed. Energies are electronic, with no zero-point energy unless they say so. PET-MAD ran with D3 dispersion. The slab is Ru100, with its lowest 50 atoms held, in a cell of 1.59 nm² by 27.5 Å, with a dipole correction. Its k-mesh is 2×2 shifted for structures and 3×3 shifted for energies, which are extrapolated from a Gaussian smearing of 0.2 eV. Each energy had a search for lower electronic states. rev-vdW-DF2's also tested for a magnet, and the other methods have spin only where it found one. In a bond or a structure the slab's atoms are marked (s) and the layer's (l), and z is from the slab's highest atom under the layer alone. Atoms count as bonded within 1.22 times the sum of their covalent radii plus 0.1 Å, and hollows of different stacking aren't told apart. Wavenumbers are with the slab held still, so by the reduced mass the stretch of a bond to one of its atoms is too low, by up to about half where that atom is much the lighter. The layer is held still too, so the stretch of a heavy atom's bond to one of its light atoms can be several times too low. The layer's copies are spectators, and whatever the equation names is added to them. Every structure has that same count, which stay whole on the slab but are arranged anew, and its energy is taken against the layer alone, as its own search arranged it, which needn't be the lowest way. What is added can squeeze the spectators into the rest of a small cell, which can cost more than on a wide face at this coverage. Only a metal atom that is added, bare or in a complex, may bond to spectators, and not if one of its ligands is their like. Any other bond to one counts as another species, and so as another step. Whether such a layer would form, or last at a process's temperature, isn't tested here. Each reactant and product is at its lowest found, in a cell of its own with the whole layer. But RuCp2* was sought by landing the free molecule, so a lower form may lie behind a barrier. A path may pass through such a form, and the values still count from the given one.", "the_layer_alone_in_rev-vdW-DF2": {"copies_by_their_bonds": {"C to 1 Ru": 6}}, "search": "The learned potential PET-MAD began 32 scans, tried tops in 80 further arrangements of the spectators, and refined the lowest. DFT tried 4 of its lowest paths, and a lower one may exist. Moves between sites, of the spectators too, are taken to be faster than the step.", "known_errors": ["Against 15 barriers of small molecules on Ru, Rh, Ir and NiAl, derived from measurements (three are those of functionals that match molecular beams, one of them RPBE), the mean absolute error was 0.41 eV (46% of the mean size) in rev-vdW-DF2, 0.50 (55%) in r²SCAN+rVV10, 0.35 (39%) in optB88-vdW and 0.16 (18%) in RPBE. On average rev-vdW-DF2 put the 7 from the gas 0.56 eV (77%) too low, the 5 splittings on the surface 0.29 eV (31%) too low and the 3 recombinations 0.28 eV (22%) too high. In rev-vdW-DF2, 29 differences between them of over 0.2 eV (0.87 on average) were 58% off, and 86% had the right sign. So rev-vdW-DF2 missed our pass mark (0.2 eV and 25%, with differences under 50% off and 85% right in sign). RPBE met it. Trends between faces are barely tested. No measured case had a halogen, a precursor or a large ligand, or was on Mo or a silicide.", "In all 26 whole reactions that were checked against tabulated enthalpies (of metal halides, carbonyls and RuO₄), all four methods put the way from the gaseous precursor to the film too far uphill, by a mean 1.6 to 1.9 eV a molecule (47% to 57% of the mean size). Their spread doesn't show this error, and how it's shared among the steps is unknown.", "That check is of clean faces. Among spectators only two values were checked, water's binding among O on Ru and CO's barrier to burning among O on Rh (with 0.44 of a layer, against the measured 0.5), and the mean absolute error was 0.18 eV (20% of the mean size) in rev-vdW-DF2, 0.33 (37%) in r²SCAN+rVV10, 0.18 (21%) in optB88-vdW and 0.27 (30%) in RPBE. These are too few for a pass.", "A lower arrangement may exist. A fragment that is no step's reactant has seldom had such a start.", "Of 161 random states and tops on covered faces, a search twice as long from another seed found one lower by over 0.1 eV for 29 (18%), by 1.12 eV at most, and only a higher one for 25. It found one for 1 of the 2 that had none.", "In 14 random cases with no spin in the narrower cells, VASP's r²SCAN+rVV10 gave the saddles' heights over their two ends within 0.008 eV of this program's on average (1.0% of their mean size), and 0.04 eV at worst."], "outcome": "The top is a saddle that was converged on DFT's forces, with a negative curvature along its mode. DFT relaxations from its two sides gave the structures before and after it. Those could stop at 0.05 eV/Å, so either may be a shelf and no true minimum. The saddle's mode hardly changes the reacting Ru–C distance, so it's mainly another motion, such as a turn, a slide or an approach to the slab.", "top_above_the_reactants_eV": {"covered": {"rev-vdW-DF2": 1.33, "r²SCAN+rVV10": 1.36, "optB88-vdW": 1.35, "RPBE": 1.52, "range": "0.19 eV, 14% of their mean size (0.03 eV without RPBE)"}, "clean": {"rev-vdW-DF2": 1.19, "r²SCAN+rVV10": 1.26, "optB88-vdW": 1.21, "RPBE": 1.25}}, "top_above_the_free_molecule_eV": {"covered": {"rev-vdW-DF2": -0.12, "r²SCAN+rVV10": -0.42, "optB88-vdW": -0.09, "RPBE": 1.94, "range": "2.36 eV, 367% of their mean size (0.33 eV without RPBE)", "signs": "differ, but only by RPBE's"}, "clean": {"rev-vdW-DF2": 0.08, "r²SCAN+rVV10": -0.18, "optB88-vdW": 0.15, "RPBE": 1.78}}, "rise_of_the_top_from_the_clean_face_eV": {"rev-vdW-DF2": -0.2, "r²SCAN+rVV10": -0.25, "optB88-vdW": -0.24, "RPBE": 0.16, "range": "0.41 eV, 193% of their mean size (0.05 eV without RPBE)", "signs": "differ, but only by RPBE's"}, "rates": {"about": "By transition-state theory, at kT/h over the highest in free energy of the top and the two sides, with no tunnelling, diffusion or count of equivalent paths. Where two fragments meet, a constant is per site, and is to be multiplied by both coverages. The adsorbate's atoms vibrate harmonically on a rigid slab, with imaginary modes and those under 50 cm⁻¹ raised to that, which understates the entropy of what is loosely bound. They leave out the layer's own vibrations and the entropy of its arrangements. The products apart have no energy here, so no rise to them is counted.", "°C": [200, 300, 400], "forward": {"rev-vdW-DF2_zero_point_change_to_the_top_eV": -0.08, "rev-vdW-DF2_prefactor_over_the_top_at_300_°C_per_s": "2.4e+12", "log10_rate_constant_per_s": {"rev-vdW-DF2": [-0.9, 1.5, 3.1], "r²SCAN+rVV10": [-1.3, 1.1, 2.8], "optB88-vdW": [-1.2, 1.2, 2.9], "RPBE": [-3.0, -0.3, 1.6], "range": [2.1, 1.8, 1.5], "range_without_RPBE": [0.4, 0.4, 0.3]}}, "from_the_gas": {"about": "Of an ideal gas that is trapped at every collision, and then either leaves or takes this step, on 15 sites a nm². It assumes a free way to where the path begins, which may be a ready hole in the layer, so the real chance may be orders of magnitude lower.", "collisions_per_site_and_s_at_10_Pa": [5300.0, 4800.0, 4500.0], "log10_chance_per_collision_if_the_way_in_is_free": {"rev-vdW-DF2": [-2.1, -2.3, -2.5], "r²SCAN+rVV10": [0.0, -0.2, -0.4], "optB88-vdW": [-2.4, -2.6, -2.7], "RPBE": [-24.1, -20.5, -17.9], "range": [24.1, 20.3, 17.5], "range_without_RPBE": [2.4, 2.4, 2.3]}}}, "in_rev-vdW-DF2": {"apart": {"RuCp2*": "C to 1 Ru (×4)"}, "along_the_path": {"before": {"eV_against_the_top_on_the_structures_mesh": -1.25, "parting_Ru1–C14_Å": 2.21, "bonded": "C to 1 Ru (×3)"}, "top": {"eV_against_the_top_on_the_structures_mesh": 0.0, "parting_Ru1–C14_Å": 2.21, "bonded": "C to 1 Ru (×5)"}, "after": {"eV_against_the_top_on_the_structures_mesh": -2.97, "parting_Ru1–C14_Å": 3.86, "bonded": "Ru to 4 Ru; C to 1 Ru (×5)"}}, "at_the_top": {"bonds_to_the_slab_Å": {"C12–Ru(s)": [2.16], "C14–Ru(s)": [2.17], "C16–Ru(s)": [2.4], "C18–Ru(s)": [2.18], "C20–Ru(s)": [2.43]}, "own_bonds_Å": {"Ru1–C2": 2.15, "Ru1–C4": 2.12, "C2–C4": 1.43, "Ru1–C6": 2.13, "C4–C6": 1.45, "Ru1–C8": 2.14, "C6–C8": 1.43, "Ru1–C10": 2.13, "C2–C10": 1.44, "C8–C10": 1.44, "Ru1–C12": 2.32, "Ru1–C14": 2.21, "C12–C14": 1.5, "Ru1–H15": 1.97, "C14–H15": 1.14, "C14–C16": 1.46, "C16–C18": 1.46, "C12–C20": 1.47, "C18–C20": 1.44}, "bader_charge_e": 0.1, "bader_charges_e": {"Ru1": 0.57, "C2": -0.08, "C4": -0.08, "C6": -0.08, "C8": -0.07, "C10": -0.07, "C12": -0.24, "C14": -0.28, "C16": -0.12, "C18": -0.11, "C20": -0.12}, "work_function_eV": {"the_layer_alone": 5.92, "with_it": 4.55}, "wavenumbers_cm-1": "77i 38 45 65 68 92 111 135 182 245 272 406 418 429 450 516 554 559 572 599 633 720 746 752 799 801 807 830 835 849 864 886 896 913 938 975 978 991 1033 1037 1039 1055 1098 1212 1236 1254 1271 1310 1323 1342 1343 1383 1398 2549 2635 3046 3088 3107 3132 3142 3147 3158 3165", "to_the_nearest_spectators_Å": ["H17–C(l) 2.56", "H9–O(l) 2.61", "H13–C(l) 2.67"], "structure_Å": "Ru1 0.00 0.00 3.84; C2 1.25 -0.81 5.39; H3 2.34 -0.82 5.34; C4 0.44 0.26 5.90; H5 0.80 1.19 6.32; C6 -0.95 -0.11 5.73; H7 -1.81 0.49 6.01; C8 -0.99 -1.40 5.11; H9 -1.88 -1.95 4.82; C10 0.37 -1.82 4.88; H11 0.68 -2.73 4.37; C12 0.71 1.19 1.98; H13 1.45 0.50 2.50; C14 -0.78 0.98 2.02; H15 -1.32 0.04 2.37; C16 -1.41 2.30 2.02; H17 -2.41 2.48 2.41; C18 -0.36 3.31 2.06; H19 -0.51 4.28 2.52; C20 0.92 2.64 1.99; H21 1.85 3.10 2.34; Ru(s) 1.30 1.06 -0.09; Ru(s) -1.41 1.09 -0.05; Ru(s) -0.03 3.45 -0.09; C(l) -4.31 0.86 1.85; O(l) -1.48 -3.82 3.04; C(l) 2.94 -1.60 1.83"}}, "notes": ["On the clean face, the saddle's mode hardly changes the reacting Ru–C distance, so it's mainly another motion, such as a turn, a slide or an approach to the slab.", "In RPBE the reactant lies above the free molecule at this structure, so barriers and rates from that state mean little there."], "doubts": ["The barrier to getting through the layer from the gas has no estimate here, and may be what limits this step."], "run_times": ["a search for a fragment's layers with the learned potential PET-MAD (162 atoms): 6,387 s on 16 vCPUs (Intel Xeon).", "anneals by molecular dynamics, and relaxations with a learned potential, and not DFT (112 atoms): 91 s on one shared H100.", "relaxations with a learned potential, and not DFT (112 atoms): 1 s on one shared H100.", "rev-vdW-DF2 relaxation of a slab in our DFT code, 4 runs (112 atoms): 231 to 380 s each on 16 vCPUs (AMD EPYC, Intel Xeon).", "rev-vdW-DF2 single point on a slab in our DFT code, with a search for lower electronic states, 3 runs (112 atoms): 101 to 1,570 s each on 16 vCPUs (AMD EPYC, Intel Xeon).", "a search for a fragment's poses with the learned potential PET-MAD (121 atoms): 428 s on 16 vCPUs (AMD EPYC).", "a search for a step's saddles with the learned potential PET-MAD, 2 runs (121 to 133 atoms): 4,145 to 6,174 s each on 16 vCPUs (AMD EPYC, Intel Xeon).", "a search for a fragment's poses among spectators with the learned potential PET-MAD (133 atoms): 555 s on 16 vCPUs (AMD EPYC).", "rev-vdW-DF2 search for a saddle and its ends in our DFT code, with the learned potential PET-MAD choosing the steps (133 atoms): 23,501 s on 16 vCPUs (Intel Xeon).", "r²SCAN+rVV10 single point on a slab in our DFT code, with a search for lower electronic states, 2 runs (112 to 133 atoms): 564 to 739 s each on 16 vCPUs (Intel Xeon).", "optB88-vdW single point on a slab in our DFT code, with a search for lower electronic states, 2 runs (112 to 133 atoms): 136 to 188 s each on 16 vCPUs (AMD EPYC, Intel Xeon).", "RPBE single point on a slab in our DFT code, with a search for lower electronic states, 2 runs (112 to 133 atoms): 74 to 160 s each on 16 vCPUs (AMD EPYC, Intel Xeon).", "a run of our DFT code that needed more memory (133 atoms): 1,085 s on 16 vCPUs (AMD EPYC).", "rev-vdW-DF2 single point on a slab in our DFT code, with a search for lower electronic states (133 atoms): 381 s on 32 vCPUs (AMD EPYC).", "rev-vdW-DF2 force constants of an adsorbate by finite differences in our DFT code, 4 runs (133 atoms): 1,181 to 2,608 s each on 16 vCPUs (AMD EPYC, Intel Xeon)."]}